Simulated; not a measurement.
{"formula": "TiFeAl", "space_group": "Cmcm", "property": "optical response and colour of a metal", "method": {"name": "r²SCAN", "program": "dft", "known_error": "In our tests on 21 metals, its reflectance near 633 nm missed the measured one by 4 percentage points in the median, but by 19 to 28 in copper, TiN and AuAl₂, and in an earlier test by 38 in VN."}, "notes": ["The spectrum is that of independent particles, without local fields or spin–orbit coupling. The free electrons' damping isn't calculated, but taken as 0.1 eV. The transitions between bands are smeared by 0.1 eV, and their lifetimes, which would smooth peaks and dips, are left out.", "A reflectance is a flat surface's at normal incidence, and the colour is that of its mirror reflection in daylight. They and ε are means over polarisations. The film is free-standing and has that mean ε, and the sunlight is AM1.5G. The sphere is far smaller than the wavelength, and a value for a range is a mean over photon energy.", "These are the figures of the magnetic order that is given, and can change much with that order. The plasma energy and colour can be far off if the moments are false.", "The lowest plasmon is taken as the first energy at which ε₁ rises through zero with an ε₂ under 2, or under 5 if that zero is sharp. The strongest peak of energy loss can lie far higher. Over 8 eV ε₁ often grazes zero, so the plasmon can be many eV wide, and another zero could have counted. Its energy hasn't been tested against measurement.", "The remaining notes are on the crystal's structure and ground state.", "r²SCAN puts the magnetic metals Cr, Fe and Co too low in energy beside many of their compounds, so one that has been made can seem unstable, most of all where that element is among its competing phases.", "r²SCAN can give a metal moments that are too large, or that the real one lacks, and can choose the wrong order."], "caution": "The crystal's structure or ground state is in some doubt; see the notes after the results.", "structure": {"cell": {"a": 4.178, "b": 9.861, "c": 4.163}, "sites": [["Ti", "4c", 0, 0.1023, 0.25], ["Fe", "4c", 0, 0.7583, 0.25], ["Al", "4c", 0, 0.4018, 0.25]], "relaxed_in": "r²SCAN", "starting_structure": "a calculated one from the Alexandria database"}, "values": {"unscreened_plasma_energy_of_free_electrons_eV": 3.76, "least_unscreened_plasma_energy_over_polarisations_eV": 3.38, "polarisation_of_plasmon_and_onset": "along c", "lowest_plasmon_eV": 17.17, "interband_onset_eV": null, "reflectance_percent": {"450 nm": 50, "550 nm": 49, "633 nm": 51, "650 nm": 52}, "permittivity_at_633_nm": {"ε1": 2.9, "ε2": 19}, "interband_ε2": {"0.5 eV": 46, "0.75 eV": 34, "1 eV": 31, "1.25 eV": 28, "1.5 eV": 24, "2 eV": 19, "3 eV": 17, "5 eV": 8.8}, "colour_CIELAB": {"L*": 76, "a*": 1, "b*": 0, "C*": 1}, "sunlight_absorbed_by_an_opaque_piece_percent": 45, "daylight_through_a_10_nm_film_percent": 24, "width_of_hyperbolic_range_eV": 0.0, "absorption_of_a_small_sphere_in_water_um2_per_um3": {"400 to 700 nm": 13, "700 to 1350 nm": 5.3}, "mean_interband_ε2_from_800_to_2500_nm": 31}, "ground_state": {"method": "r²SCAN", "program": "dft", "energy_above_hull_meV_per_atom": 42, "magnetic_order": "ferrimagnetic", "kind_of_order_is_decided_in_this_method": false}, "notes_on_the_results": {"notes": ["The free electrons' plasma energy is 3.76 eV (3.8 along a, 3.4 along b and 4.1 along c). The plasmon is given for light polarised along c, where the crystal conducts best. That polarisation's ε₁ first rises through zero at 0.99 eV, but with an ε₂ of 30 that is too damped to count as a plasmon. The lowest zero that is sharp, or has little loss, is the plasmon at 17.17 eV.", "For light polarised along c, the ε₂ of the transitions between bands is already over 1 at 0.3 eV, the lowest energy that is looked at, so no onset is given. A clear window, in which it stays under 1 just above the plasmon, is looked for only where the plasmon lies under 5 eV.", "At 633 nm, depending on the polarisation, it reflects 52% along a, 48% along b and 54% along c, a contrast of 6 points.", "The absorption of a small sphere of it in water has no strong, clear peak between 0.5 and 5 eV, but rises to 58 μm² per μm³ by 5 eV. The sphere's plasmon needs ε₁ near −3.5 and a small ε₂.", "From 0.66 eV to 1.88 eV, ε₁ is negative for one polarisation and positive for another, and that is the widest of several such stretches. But to count as hyperbolic it has to be larger in size than ε₂ in both, and no such range is 0.05 eV wide. Within that stretch it comes nearest at 1.64 eV, where ε is −2.4 + 22i along a, 4.0 + 19i along b and 3.4 + 25i along c.", "The remaining notes are on the crystal's structure and ground state.", "Another structure of this formula, one from the Materials Project in space group Amm2, lies 18 meV per atom below the crystal.", "The magnetic order is undecided, since the lowest states are too close to rank with confidence."]}, "run_times": {"this_property": ["r²SCAN single point with independent-particle optics (6 atoms, 1,120 k-points, 560-point k-mesh for the optics, 82 bands, k·p interpolation between the k-points, spin-polarised): 31 s on 16 vCPUs (AMD EPYC)."]}}